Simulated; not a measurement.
{"formula": "Hf3RuCu2", "space_group": "P4/mmm", "property": "Bader charges", "method": {"name": "r²SCAN, with Bader's analysis of the density", "program": "our DFT code", "known_error": "In our tests on over 100 crystals, our DFT code's and VASP's mean charges of an element differed by 0.01 e in the median, and by about 0.3 e at most, in perchlorates, where our DFT code's match a calculation with all the electrons."}, "notes": ["Sites are numbered by element in the order of the structure's list, and are given only where an element's atoms differ by 0.05 e or more.", "A Bader charge is not an oxidation state: in a salt it's usually smaller, and in an alloy it also counts how the atoms share the space.", "Our own script averages the atoms' charges, and gives any maximum of the density on a bond between two like atoms of a non-metal or metalloid to those atoms.", "Electrons between the atoms, as in an electride, count as an atom's unless the density has a maximum there.", "The values leave out spin–orbit coupling.", "The remaining notes are on the crystal's structure and ground state.", "r²SCAN can give a metal moments that are too large, or that the real one lacks, and can choose the wrong order."], "structure": {"cell": {"a": 3.231, "c": 9.647}, "sites": [["Hf", "1a", 0, 0, 0], ["Hf", "2g", 0, 0, 0.3332], ["Ru", "1d", 0.5, 0.5, 0.5], ["Cu", "2h", 0.5, 0.5, 0.1688]], "relaxed_in": "r²SCAN", "starting_structure": "a calculated one from the Alexandria database"}, "values": {"mean_charges_e": {"Hf": 1.4, "Ru": -1.7, "Cu": -1.26}, "charges_of_unlike_sites_e": {"Hf1": 1.28, "Hf2": 1.47}, "mean_basin_volumes_Å3": {"Hf": 14.5, "Ru": 21.5, "Cu": 17.9}}, "ground_state": {"method": "r²SCAN", "program": "our DFT code", "energy_above_hull_meV_per_atom": 62, "magnetic_order": "antiferromagnetic"}, "run_times": {"this_property": ["Our DFT code, r²SCAN single point with Bader charges (12 atoms, 484 k-points, spin-polarised): 89 s on 16 vCPUs (Intel Xeon)."]}}